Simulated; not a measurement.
{"formula": "TaSe2", "space_group": "P6_3/mmc", "property": "pair of antisites", "of": {"defect": "Se and Ta on each other's sites", "charge": 0}, "method": {"name": "r²SCAN+rVV10 supercell, relaxed in a fixed cell", "program": "dft", "known_error": "It wasn't checked against measurement; in our tests larger cells changed it by up to 0.52 eV, and may change it by more where the two atoms aren't neighbours or leave their sites."}, "notes": ["Those differ slightly, which adds to the error of any difference between the runs, and can by itself fail a check.", "Only the neutral defect was calculated, though in a crystal with a gap a charged one may cost less.", "The values leave out spin–orbit coupling.", "The remaining notes are on the crystal's structure and ground state.", "The ground state's band edges weren't searched for again with spin–orbit coupling, so its gap with that may be too wide. The ground state's two gaps alone don't show whether spin–orbit coupling has inverted the bands.", "The magnetic orders were compared without spin–orbit coupling, which is strong on Ta, and can change which is lowest.", "r²SCAN+rVV10 can choose the wrong magnetic order, or give one to a crystal that really has none."], "caution": "The crystal's structure or ground state is in some doubt; see the notes after the results.", "values": {"energy_to_exchange_two_nearby_atoms_eV": null}, "structure": {"cell": {"a": 3.45, "c": 13.072}, "sites": [["Ta", "2c", "1/3", "2/3", 0.25], ["Se", "4f", "1/3", "2/3", 0.6224]], "relaxed_in": "r²SCAN+rVV10", "starting_structure": "a calculated one from the Materials Project"}, "ground_state": {"method": "r²SCAN+rVV10", "program": "dft", "energy_above_hull_meV_per_atom": 0, "magnetic_order": "antiferromagnetic"}, "notes_on_the_results": {"notes": ["Its energy isn't settled. It changes the moments of atoms over 5.1 Å away by up to 0.4 μB, so the supercell has left the crystal's magnetic state. In a supercell of 72 atoms that repeats every 10.4 Å, the calculation gave 5.84 eV for the exchange of Se–Ta (5.53 Å). That is after 0.03 eV was taken off, by an estimate, for electrons or holes that crowd the bands. The cell's net moment changed by 3.49 μB. A lone swap's energy in this crystal may be very different, so nothing here counts as a value. A learned potential (PET-OMat) gave DFT its first guess. Se–Ta (2.60 Å), another Se–Ta (2.60 Å), Se–Ta (2.59 Å) and another Se–Ta (2.59 Å) don't count, since on relaxing one of the two atoms goes back to its own site. But the exchange of Se–Ta (2.60 Å) then leaves another defect, with an atom of Ta 3.4 Å from the nearest Ta site. That takes only about 3.9 eV, on the relaxation's k-points and with no further check, so the crystal may disorder more easily than its swap suggests.", "The remaining notes are on the crystal's structure and ground state.", "In its magnetic order, a distortion shifts atoms by up to 0.02 Å, which is averaged out in the structure that is given.", "Calculated moments can open a gap as narrow as this crystal's in one that is really a metal, as r²SCAN's do in TaSe₂, though a real gap may also be wider."]}, "run_times": {"this_property": ["The learned potential PET-OMat, relaxations of a supercell with an antisite pair, 2 runs (72 atoms): 29 s (4 defect positions) and 77 s (12 defect positions) on 16 vCPUs.", "r²SCAN+rVV10 relaxation in a fixed cell, 13 runs (72 atoms, 8 k-points, spin-polarised): from 4.0 min (7 steps) to 14 min (20 steps) on 16 vCPUs (AMD EPYC), summing to 1.9 h.", "r²SCAN+rVV10 single point, 47 runs (spin-polarised): from 7 s (24 atoms, 24 k-points) to 4.9 min (72 atoms, 8 k-points) on 16 vCPUs, summing to 2.0 h.", "r²SCAN+rVV10 single point (72 atoms, 8 k-points, spin-polarised): 11 min on 16 vCPUs (AMD EPYC).", "r²SCAN+rVV10 single point, 2 runs (72 atoms, 8 k-points, spin-polarised): 55 to 77 min each on 32 vCPUs (AMD EPYC).", "r²SCAN+rVV10 single point, with its SCF unconverged, 2 runs (72 atoms, 8 k-points, spin-polarised): 32 to 38 min each on 16 vCPUs (AMD EPYC).", "r²SCAN+rVV10 relaxation in a fixed cell, 3 runs (72 atoms, 8 k-points, spin-polarised): from 3.2 min (5 steps) to 11 min (17 steps) on 16 vCPUs (AMD EPYC), summing to 18 min.", "r²SCAN+rVV10 single point (72 atoms, 36 k-points, spin-polarised): 8.3 min on 16 vCPUs (AMD EPYC).", "Together these used 161 vCPU-hours.", "Its runs, timed or not, include those on the perfect crystal."]}}